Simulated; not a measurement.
{"formula": "Y2In2AlSn3", "space_group": "Pmmm", "property": "plasma frequency and Fermi velocity", "method": {"name": "r²SCAN", "program": "The DFT code and BoltzTraP2 26.3.1", "known_error": "In our tests on 28 metals, its plasma frequencies missed the measured ones by 13% in the median and were mostly too high, most of all in the magnets Fe and FeSn, at 1.7 and 2.6 times the measured."}, "notes": ["The sums over the Fermi surface are at 300 K, without spin–orbit coupling. The plasma frequency is Drude's, unscreened. All electrons are taken to have one mean free path λ, which isn't calculated. Correlations that make electrons heavier are left out."], "caution": "Some of these results are doubtful; see the notes after them.", "values": {"plasma_frequency_eV": 6.3, "rms_fermi_velocity_1e5_m_per_s": 9.34, "resistivity_times_mean_free_path_1e-16_ohm_m2": 12.4, "lowest_plasma_frequency_eV": 6.25, "highest_plasma_frequency_eV": 6.35, "resistivity_times_mean_free_path_along_best_axis_1e-16_ohm_m2": 12.3, "resistivity_times_mean_free_path_along_worst_axis_1e-16_ohm_m2": 12.5}, "structure": {"cell": {"a": 4.617, "b": 4.711, "c": 8.973}, "sites": [["Y", "2q", 0, 0, 0.2463], ["In", "2t", 0.5, 0.5, 0.2365], ["Al", "1e", 0, 0.5, 0], ["Sn", "1b", 0.5, 0, 0], ["Sn", "1d", 0.5, 0, 0.5], ["Sn", "1g", 0, 0.5, 0.5]], "relaxed_in": "r²SCAN", "starting_structure": "a calculated one, made by putting other elements into a structure from the Materials Project or the Crystallography Open Database and relaxing it with the learned potential PET-OMat"}, "ground_state": {"method": "r²SCAN", "program": "dft", "energy_above_hull_meV_per_atom": 62, "magnetic_order": "none"}, "notes_on_the_results": {"notes": ["The plasma frequency is 6.35 eV along b, 6.30 along c and 6.25 along a, with a root mean square of 6.30. On their own k-mesh, these sums have 0.42 states per eV and atom at the Fermi level.", "The resistivity times λ is 12.3 × 10⁻¹⁶ Ω m² along b, 12.5 along a and 12.5 along c, with a harmonic mean of 12.4.", "A check of the slopes at some points suggests that the interpolation makes the plasma frequency about 4% too low."]}, "run_times": {"this_property": ["r²SCAN single point with band energies (8 atoms, 216 k-points, bands at 80 k-points): 18 s on 4 vCPUs (AMD EPYC).", "r²SCAN single point with band energies, 14 runs (8 atoms, 216 k-points): from 10 s (bands at 183 k-points) to 48 s (bands at 2,252 k-points) on 16 vCPUs (AMD EPYC), summing to 5.4 min.", "BoltzTraP2, band interpolation and Boltzmann transport, 4 runs (8 atoms, 5 bands): from 11 s (452 irreducible k-points) to 18 s (1,226 irreducible k-points) on 4 vCPUs (AMD EPYC), summing to 56 s.", "BoltzTraP2, band interpolation and Boltzmann transport, 2 runs (8 atoms, 5 bands): 45 s (3,270 irreducible k-points) and 4.7 min (9,009 irreducible k-points) on 32 vCPUs (Intel Xeon).", "Together these used 4.4 vCPU-hours."]}}